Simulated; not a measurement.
{"formula": "Ca5As4P4", "space_group": "C2/m", "property": "effective masses", "method": {"name": "r²SCAN without spin–orbit coupling or phonons, as the bare bands' conductivity masses, averaged over each edge's carriers at 300 K", "program": "The DFT code and BoltzTraP2 26.3.1", "known_error": "In our tests against HSE06 with spin–orbit coupling, r²SCAN's mean masses were 8% off for the electrons of 12 semiconductors and 13% off for the holes of nine, which were mostly too light."}, "notes": ["A carrier's mass is the harmonic mean over directions.", "The distance to the next band is the least at one k-point, among the states within 0.1 eV of the edge.", "Coordinates of k are in the reciprocal axes of the conventional cell.", "The remaining notes are on the crystal's structure and ground state.", "The gap in r²SCAN is typically 20 to 30% too narrow, by our tests."], "structure": {"cell": {"a": 7.038, "b": 12.196, "c": 7.623, "beta": 108.37}, "sites": [["Ca", "2a", 0, 0, 0], ["Ca", "4g", 0, 0.3297, 0], ["Ca", "4h", 0, 0.1619, 0.5], ["As", "8j", 0.2349, 0.3439, 0.7406], ["P", "4i", 0.279, 0, 0.7402], ["P", "4i", 0.454, 0, 0.3394]], "relaxed_in": "r²SCAN", "starting_structure": "a calculated one, made by putting other elements into a structure from the Materials Project or the Crystallography Open Database and relaxing it with the learned potential PET-OMat"}, "values": {"electron_mass_mₑ": 0.51, "electron_masses_by_direction_mₑ": {"along b": 0.36, "at 8° from the normal to the bc plane": 0.37, "at 8° from c": 2.7}, "electron_density_of_states_mass_mₑ": 1.1, "effective_density_of_conduction_states_at_300_K_per_cm3": 3e+19, "conduction_bottom_at": "near k = (0.67, 0, −0.53)", "distance_to_the_next_conduction_band_eV": 0.31, "hole_mass_mₑ": 0.7, "hole_masses_by_direction_mₑ": {"at 2° from a": 0.48, "along b": 0.55, "at 2° from the normal to the ab plane": 2.6}, "hole_density_of_states_mass_mₑ": 1.3, "effective_density_of_valence_states_at_300_K_per_cm3": 3.7e+19, "valence_top_at": "near k = (0.67, 0, −0.27)", "distance_to_the_next_valence_band_eV": 0.24}, "ground_state": {"method": "r²SCAN", "program": "dft", "energy_above_hull_meV_per_atom": 0, "magnetic_order": "none"}, "run_times": {"this_property": ["r²SCAN single point with band energies, 6 runs (13 atoms, 40 k-points): from 12 s (bands at 55 k-points) to 24 s (bands at 282 k-points) on 16 vCPUs (AMD EPYC), summing to 2.0 min.", "r²SCAN single point with band energies (13 atoms, 40 k-points, bands at 2 k-points): 13 s on 4 vCPUs (AMD EPYC).", "BoltzTraP2, band interpolation and Boltzmann transport (13 atoms, 5 bands, 726 irreducible k-points): 32 s on 4 vCPUs (AMD EPYC).", "Together these used 34 vCPU-minutes."]}}